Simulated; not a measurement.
{"material": "amorphous Ga₀.₈B₀.₂O₁.₀₉N₀.₂₇ on 4H-SiC", "family": "amorphous insulators on GaN and silicon carbide", "design": {"channel": "4H-SiC", "host": "Ga", "guest": "B", "share": 0.2, "nitrogen": 0.2}, "what": "one periodic stack of amorphous Ga₀.₈B₀.₂O₁.₀₉N₀.₂₇ and 4H-SiC(0001), with two interfaces", "formula": "Ga40B10C120H24N16O63Si120", "method": "Quenched from the melt with the learned potential PET-MAD, and partly relaxed in r²SCAN with the channel's inner planes held. The barriers use this stack's line-up, HSE06 edges for the channel, and dielectric-dependent PBE0 edges for the vibrating glass. The channel is two mirrored halves, whose backs are capped with hydrogen and face each other across a gap.", "check_against_measurements": {"summary": "Barriers for holes were compared with 18 photoemission values from three groups, mostly of simple oxides on GaN. A change of insulator within one group's values was 0.63 eV off, against 1.03 eV for predicting no change, but among the metal oxides alone it was hardly better than predicting no change. Barriers for electrons failed the same check (1.6 eV off, no better than no change), and oxynitrides, the interface's own dipole and the other properties are unchecked.", "properties": {"barrier for holes": {"bar": "missed, with an error in a change of 0.63 eV, where 0.5 was allowed and predicting no change gives 1.03", "least_change_taken_as_resolved": "0.65 eV"}}, "failed": {"barrier for electrons": "an error in a change of 1.63 eV, against a bar of 0.50 and 1.60 for predicting no change"}}, "known_limit": "Against 12 measured cases on GaN and SiC, ten of this method's conduction edges were within about 0.8 eV, as often high as low. MgO's was about 3 eV too low, and that of an oxide of Al and Ti 1.5 eV too high. So a change in the barrier for electrons between insulators was no better than predicting none.", "caveats": ["By our own rule, a cell is partly crystallised if its cations' strongest Bragg peak is over half a perfect crystal's. Glassy ones have 0.15 to 0.4 of it, and some lie between.", "The hybrid's gaps of these glasses can miss those of real films by about 2 eV either way. Silica's is 9.9 eV against a measured 8.9 (Afanas'ev and Stesmans, 2000), and MgO's barriers on GaN are 2.3 eV for holes and 0.1 for electrons, against a measured 1.2 and 2.8 (Supardan and colleagues, 2019)."], "quench_ps": 13.8, "partly_crystallised": false, "strongest_bragg_peak_of_the_cations": 0.206, "barriers_ev": {"electrons": -0.183, "holes": 1.366}, "r2scan_gap_at_one_k_point_ev": 2.677, "largest_force_left_ev_angstrom": 0.097, "structure_from_learned_potential": {"lattice_angstrom": [[9.228, 5.328, 0.0], [-9.228, 5.328, 0.0], [0.0, 0.0, 45.233]], "sites_fractional": [["Si", 0.9971, 0.5016, 0.6061], ["Si", 0.1626, 0.8332, 0.6049], ["Si", 0.9941, 0.9968, 0.6042], ["Si", 0.1631, 0.3312, 0.605], ["Si", 0.3294, 0.6653, 0.6059], ["Si", 0.3287, 0.1636, 0.6056], ["Si", 0.4932, 0.4977, 0.6089], ["Si", 0.6588, 0.8314, 0.6076], ["Si", 0.4968, 0.9999, 0.6056], ["Si", 0.6643, 0.3345, 0.6083], ["Si", 0.8285, 0.6657, 0.6044], ["Si", 0.8267, 0.1627, 0.6074], ["C", 0.164, 0.6662, 0.5919], ["C", 0.3306, 0.9994, 0.5917], ["C", 0.1626, 0.1643, 0.5915], ["C", 0.3301, 0.499, 0.5925], ["C", 0.4955, 0.8325, 0.5921], ["C", 0.4963, 0.3332, 0.5936], ["C", 0.6594, 0.6641, 0.5929], ["C", 0.8272, 0.9973, 0.5924], ["C", 0.6638, 0.1676, 0.5927], ["C", 0.8298, 0.4989, 0.5921], ["C", 0.9958, 0.8317, 0.591], ["C", 0.9952, 0.3315, 0.5931], ["Si", 0.1664, 0.6665, 0.5502], ["Si", 0.3332, 0.0, 0.55], ["Si", 0.1662, 0.1664, 0.5499], ["Si", 0.3334, 0.5, 0.5505], ["Si", 0.4994, 0.8332, 0.5504], ["Si", 0.4997, 0.3338, 0.5511], ["Si", 0.6647, 0.666, 0.5508], ["Si", 0.8317, 0.9993, 0.5505], ["Si", 0.6663, 0.1671, 0.5508], ["Si", 0.8324, 0.4993, 0.5504], ["Si", 0.9992, 0.8329, 0.5496], ["Si", 0.9988, 0.3329, 0.5507], ["C", 0.1667, 0.5, 0.5364], ["C", 0.3333, 0.8333, 0.5364], ["C", 0.1667, 1.0, 0.5364], ["C", 0.3333, 0.3333, 0.5364], ["C", 0.5, 0.6667, 0.5364], ["C", 0.5, 0.1667, 0.5364], ["C", 0.6667, 0.5, 0.5364], ["C", 0.8333, 0.8333, 0.5364], ["C", 0.6667, 1.0, 0.5364], ["C", 0.8333, 0.3333, 0.5364], ["C", 0.0, 0.6667, 0.5364], ["C", 0.0, 0.1667, 0.5364], ["Si", 0.1667, 0.5, 0.4945], ["Si", 0.3333, 0.8333, 0.4945], ["Si", 0.1667, 1.0, 0.4945], ["Si", 0.3333, 0.3333, 0.4945], ["Si", 0.5, 0.6667, 0.4945], ["Si", 0.5, 0.1667, 0.4945], ["Si", 0.6667, 0.5, 0.4945], ["Si", 0.8333, 0.8333, 0.4945], ["Si", 0.6667, 1.0, 0.4945], ["Si", 0.8333, 0.3333, 0.4945], ["Si", 0.0, 0.6667, 0.4945], ["Si", 0.0, 0.1667, 0.4945], ["C", 0.1667, 0.6667, 0.4806], ["C", 0.3333, 0.0, 0.4806], ["C", 0.1667, 0.1667, 0.4806], ["C", 0.3333, 0.5, 0.4806], ["C", 0.5, 0.8333, 0.4806], ["C", 0.5, 0.3333, 0.4806], ["C", 0.6667, 0.6667, 0.4806], ["C", 0.8333, 0.0, 0.4806], ["C", 0.6667, 0.1667, 0.4806], ["C", 0.8333, 0.5, 0.4806], ["C", 0.0, 0.8333, 0.4806], ["C", 0.0, 0.3333, 0.4806], ["Si", 0.1667, 0.6667, 0.4388], ["Si", 0.3333, 0.0, 0.4388], ["Si", 0.1667, 0.1667, 0.4388], ["Si", 0.3333, 0.5, 0.4388], ["Si", 0.5, 0.8333, 0.4388], ["Si", 0.5, 0.3333, 0.4388], ["Si", 0.6667, 0.6667, 0.4388], ["Si", 0.8333, 0.0, 0.4388], ["Si", 0.6667, 0.1667, 0.4388], ["Si", 0.8333, 0.5, 0.4388], ["Si", 0.0, 0.8333, 0.4388], ["Si", 0.0, 0.3333, 0.4388], ["C", 1.0, 0.5, 0.4251], ["C", 0.1667, 0.8333, 0.4251], ["C", 0.0, 0.0, 0.4251], ["C", 0.1667, 0.3333, 0.4251], ["C", 0.3333, 0.6667, 0.4251], ["C", 0.3333, 0.1667, 0.4251], ["C", 0.5, 0.5, 0.4251], ["C", 0.6667, 0.8333, 0.4251], ["C", 0.5, 1.0, 0.4251], ["C", 0.6667, 0.3333, 0.4251], ["C", 0.8333, 0.6667, 0.4251], ["C", 0.8333, 0.1667, 0.4251], ["Si", 1.0, 0.5, 0.3832], ["Si", 0.1667, 0.8333, 0.3832], ["Si", 0.0, 0.0, 0.3832], ["Si", 0.1667, 0.3333, 0.3832], ["Si", 0.3333, 0.6667, 0.3832], ["Si", 0.3333, 0.1667, 0.3832], ["Si", 0.5, 0.5, 0.3832], ["Si", 0.6667, 0.8333, 0.3832], ["Si", 0.5, 1.0, 0.3832], ["Si", 0.6667, 0.3333, 0.3832], ["Si", 0.8333, 0.6667, 0.3832], ["Si", 0.8333, 0.1667, 0.3832], ["C", 0.1667, 0.6667, 0.3692], ["C", 0.3333, 0.0, 0.3692], ["C", 0.1667, 0.1667, 0.3692], ["C", 0.3333, 0.5, 0.3692], ["C", 0.5, 0.8333, 0.3692], ["C", 0.5, 0.3333, 0.3692], ["C", 0.6667, 0.6667, 0.3692], ["C", 0.8333, 0.0, 0.3692], ["C", 0.6667, 0.1667, 0.3692], ["C", 0.8333, 0.5, 0.3692], ["C", 0.0, 0.8333, 0.3692], ["C", 0.0, 0.3333, 0.3692], ["H", 0.1667, 0.6667, 0.3456], ["H", 0.3333, 0.0, 0.3456], ["H", 0.1667, 0.1667, 0.3456], ["H", 0.3333, 0.5, 0.3456], ["H", 0.5, 0.8333, 0.3456], ["H", 0.5, 0.3333, 0.3456], ["H", 0.6667, 0.6667, 0.3456], ["H", 0.8333, 0.0, 0.3456], ["H", 0.6667, 0.1667, 0.3456], ["H", 0.8333, 0.5, 0.3456], ["H", 0.0, 0.8333, 0.3456], ["H", 0.0, 0.3333, 0.3456], ["Si", 0.0059, 0.5026, 0.0008], ["Si", 0.169, 0.8376, 0.0004], ["Si", 0.0027, 0.0023, 0.9998], ["Si", 0.17, 0.3423, 0.0002], ["Si", 0.3353, 0.6727, 0.999], ["Si", 0.3376, 0.1697, 0.0008], ["Si", 0.5038, 0.5038, 0.0002], ["Si", 0.6713, 0.8363, 0.9987], ["Si", 0.5057, 0.005, 0.0003], ["Si", 0.6698, 0.3354, 0.0006], ["Si", 0.8386, 0.6681, 0.001], ["Si", 0.8379, 0.1737, 0.999], ["C", 0.171, 0.6723, 0.0141], ["C", 0.3366, 0.0031, 0.014], ["C", 0.1701, 0.1721, 0.0124], ["C", 0.3373, 0.5069, 0.0139], ["C", 0.503, 0.8359, 0.0127], ["C", 0.5031, 0.336, 0.014], ["C", 0.6717, 0.6697, 0.0141], ["C", 0.8363, 0.0044, 0.0129], ["C", 0.6704, 0.1704, 0.0142], ["C", 0.8374, 0.501, 0.0137], ["C", 0.0031, 0.8365, 0.0146], ["C", 0.0032, 0.3363, 0.0148], ["Si", 0.1678, 0.6676, 0.0558], ["Si", 0.3339, 0.0004, 0.0557], ["Si", 0.167, 0.1679, 0.0552], ["Si", 0.3339, 0.5017, 0.0555], ["Si", 0.5002, 0.8331, 0.0551], ["Si", 0.5005, 0.3338, 0.0558], ["Si", 0.6676, 0.6674, 0.0555], ["Si", 0.8336, 0.0005, 0.055], ["Si", 0.6674, 0.1672, 0.0557], ["Si", 0.834, 0.5, 0.0558], ["Si", 0.0002, 0.8337, 0.0559], ["Si", 0.0004, 0.3337, 0.0559], ["C", 0.1667, 0.5, 0.0695], ["C", 0.3333, 0.8333, 0.0695], ["C", 0.1667, 1.0, 0.0695], ["C", 0.3333, 0.3333, 0.0695], ["C", 0.5, 0.6667, 0.0695], ["C", 0.5, 0.1667, 0.0695], ["C", 0.6667, 0.5, 0.0695], ["C", 0.8333, 0.8333, 0.0695], ["C", 0.6667, 1.0, 0.0695], ["C", 0.8333, 0.3333, 0.0695], ["C", 0.0, 0.6667, 0.0695], ["C", 0.0, 0.1667, 0.0695], ["Si", 0.1667, 0.5, 0.1113], ["Si", 0.3333, 0.8333, 0.1113], ["Si", 0.1667, 1.0, 0.1113], ["Si", 0.3333, 0.3333, 0.1113], ["Si", 0.5, 0.6667, 0.1113], ["Si", 0.5, 0.1667, 0.1113], ["Si", 0.6667, 0.5, 0.1113], ["Si", 0.8333, 0.8333, 0.1113], ["Si", 0.6667, 1.0, 0.1113], ["Si", 0.8333, 0.3333, 0.1113], ["Si", 0.0, 0.6667, 0.1113], ["Si", 0.0, 0.1667, 0.1113], ["C", 0.1667, 0.6667, 0.1253], ["C", 0.3333, 0.0, 0.1253], ["C", 0.1667, 0.1667, 0.1253], ["C", 0.3333, 0.5, 0.1253], ["C", 0.5, 0.8333, 0.1253], ["C", 0.5, 0.3333, 0.1253], ["C", 0.6667, 0.6667, 0.1253], ["C", 0.8333, 0.0, 0.1253], ["C", 0.6667, 0.1667, 0.1253], ["C", 0.8333, 0.5, 0.1253], ["C", 0.0, 0.8333, 0.1253], ["C", 0.0, 0.3333, 0.1253], ["Si", 0.1667, 0.6667, 0.167], ["Si", 0.3333, 0.0, 0.167], ["Si", 0.1667, 0.1667, 0.167], ["Si", 0.3333, 0.5, 0.167], ["Si", 0.5, 0.8333, 0.167], ["Si", 0.5, 0.3333, 0.167], ["Si", 0.6667, 0.6667, 0.167], ["Si", 0.8333, 0.0, 0.167], ["Si", 0.6667, 0.1667, 0.167], ["Si", 0.8333, 0.5, 0.167], ["Si", 0.0, 0.8333, 0.167], ["Si", 0.0, 0.3333, 0.167], ["C", 1.0, 0.5, 0.1808], ["C", 0.1667, 0.8333, 0.1808], ["C", 0.0, 0.0, 0.1808], ["C", 0.1667, 0.3333, 0.1808], ["C", 0.3333, 0.6667, 0.1808], ["C", 0.3333, 0.1667, 0.1808], ["C", 0.5, 0.5, 0.1808], ["C", 0.6667, 0.8333, 0.1808], ["C", 0.5, 1.0, 0.1808], ["C", 0.6667, 0.3333, 0.1808], ["C", 0.8333, 0.6667, 0.1808], ["C", 0.8333, 0.1667, 0.1808], ["Si", 1.0, 0.5, 0.2227], ["Si", 0.1667, 0.8333, 0.2227], ["Si", 0.0, 0.0, 0.2227], ["Si", 0.1667, 0.3333, 0.2227], ["Si", 0.3333, 0.6667, 0.2227], ["Si", 0.3333, 0.1667, 0.2227], ["Si", 0.5, 0.5, 0.2227], ["Si", 0.6667, 0.8333, 0.2227], ["Si", 0.5, 1.0, 0.2227], ["Si", 0.6667, 0.3333, 0.2227], ["Si", 0.8333, 0.6667, 0.2227], ["Si", 0.8333, 0.1667, 0.2227], ["C", 0.1667, 0.6667, 0.2366], ["C", 0.3333, 0.0, 0.2366], ["C", 0.1667, 0.1667, 0.2366], ["C", 0.3333, 0.5, 0.2366], ["C", 0.5, 0.8333, 0.2366], ["C", 0.5, 0.3333, 0.2366], ["C", 0.6667, 0.6667, 0.2366], ["C", 0.8333, 0.0, 0.2366], ["C", 0.6667, 0.1667, 0.2366], ["C", 0.8333, 0.5, 0.2366], ["C", 0.0, 0.8333, 0.2366], ["C", 0.0, 0.3333, 0.2366], ["H", 0.1667, 0.6667, 0.2603], ["H", 0.3333, 0.0, 0.2603], ["H", 0.1667, 0.1667, 0.2603], ["H", 0.3333, 0.5, 0.2603], ["H", 0.5, 0.8333, 0.2603], ["H", 0.5, 0.3333, 0.2603], ["H", 0.6667, 0.6667, 0.2603], ["H", 0.8333, 0.0, 0.2603], ["H", 0.6667, 0.1667, 0.2603], ["H", 0.8333, 0.5, 0.2603], ["H", 0.0, 0.8333, 0.2603], ["H", 0.0, 0.3333, 0.2603], ["B", 0.5116, 0.0338, 0.9348], ["B", 0.2763, 0.1291, 0.837], ["N", 0.1811, 0.7372, 0.7459], ["O", 0.44, 0.8044, 0.7868], ["O", 0.9605, 0.243, 0.793], ["N", 0.0026, 0.1487, 0.6927], ["O", 0.6251, 0.1247, 0.9188], ["O", 0.8183, 0.8215, 0.6871], ["O", 0.4107, 0.2189, 0.847], ["O", 0.8515, 0.4997, 0.7463], ["Ga", 0.9621, 0.6153, 0.9399], ["Ga", 0.2307, 0.0084, 0.9399], ["O", 0.9289, 0.7462, 0.8585], ["Ga", 0.8415, 0.8431, 0.9462], ["Ga", 0.1376, 0.1262, 0.7194], ["O", 0.621, 0.5822, 0.7527], ["Ga", 0.5044, 0.3478, 0.9451], ["N", 0.3139, 0.6487, 0.9571], ["N", 0.6681, 0.3393, 0.6464], ["O", 0.5935, 0.3923, 0.7878], ["O", 0.1109, 0.2127, 0.7572], ["B", 0.5557, 0.4844, 0.7754], ["O", 0.0058, 0.9909, 0.9638], ["O", 0.4861, 0.3027, 0.908], ["O", 0.4707, 0.7364, 0.7092], ["O", 0.7089, 0.9267, 0.7575], ["O", 0.2313, 0.4887, 0.8053], ["Ga", 0.5965, 0.9142, 0.7261], ["O", 0.3166, 0.1534, 0.6424], ["O", 0.961, 0.3119, 0.7438], ["N", 0.1492, 0.9831, 0.6904], ["Ga", 0.4846, 0.831, 0.6667], ["O", 0.3081, 0.301, 0.6903], ["O", 0.4818, 0.2193, 0.7427], ["Ga", 0.3488, 0.884, 0.7646], ["O", 0.5712, 0.6971, 0.9042], ["O", 0.665, 0.3353, 0.9637], ["B", 0.0184, 0.2596, 0.764], ["O", 0.1695, 0.3225, 0.6414], ["N", 0.6477, 0.8285, 0.646], ["O", 0.8692, 0.7741, 0.9119], ["O", 0.1565, 0.8378, 0.6409], ["Ga", 0.0003, 0.5265, 0.8845], ["O", 0.696, 0.0171, 0.8318], ["O", 0.3171, 0.8274, 0.6835], ["O", 0.6707, 0.5133, 0.6914], ["O", 0.4933, 0.9982, 0.6423], ["Ga", 0.8296, 0.3466, 0.7675], ["N", 0.6707, 0.8262, 0.9611], ["O", 0.3576, 0.6988, 0.8927], ["Ga", 0.9987, 0.3238, 0.7001], ["O", 0.8586, 0.4394, 0.9141], ["O", 0.1562, 0.0084, 0.7483], ["O", 0.1691, 0.3806, 0.9644], ["Ga", 0.9863, 0.8248, 0.6676], ["O", 0.2845, 0.7626, 0.8296], ["Ga", 0.2835, 0.5662, 0.857], ["Ga", 0.1499, 0.156, 0.6639], ["N", 0.1776, 0.5073, 0.6924], ["Ga", 0.0958, 0.0576, 0.7829], ["Ga", 0.0032, 0.6522, 0.7708], ["B", 0.4855, 0.1298, 0.7225], ["O", 0.3477, 0.1696, 0.9637], ["O", 0.2218, 0.1577, 0.8125], ["B", 0.3979, 0.762, 0.8148], ["O", 0.0007, 0.5158, 0.6422], ["O", 0.3734, 0.9555, 0.922], ["O", 0.4572, 0.6993, 0.8332], ["Ga", 0.7607, 0.5816, 0.7268], ["Ga", 0.5159, 0.1968, 0.7822], ["N", 0.5001, 0.4978, 0.9629], ["Ga", 0.8236, 0.9949, 0.6712], ["Ga", 0.274, 0.7543, 0.9247], ["O", 0.9481, 0.4887, 0.7957], ["N", 0.4877, 0.4973, 0.6487], ["O", 0.5137, 0.0095, 0.9647], ["Ga", 0.1472, 0.6538, 0.6703], ["O", 0.709, 0.6828, 0.8064], ["N", 0.0782, 0.4607, 0.8576], ["Ga", 0.0905, 0.8306, 0.722], ["Ga", 0.8382, 0.4891, 0.6701], ["O", 0.6664, 0.0082, 0.6903], ["O", 0.1698, 0.8424, 0.9639], ["Ga", 0.3205, 0.9981, 0.6709], ["B", 0.6851, 0.9277, 0.8539], ["Ga", 0.7733, 0.2737, 0.9378], ["O", 0.1965, 0.9844, 0.8495], ["N", 0.9897, 0.6694, 0.6897], ["Ga", 0.7779, 0.0475, 0.7952], ["O", 0.9947, 0.9953, 0.641], ["N", 0.0924, 0.7039, 0.9068], ["B", 0.3171, 0.5015, 0.7819], ["O", 0.9002, 0.7562, 0.7452], ["O", 0.8542, 0.6709, 0.9643], ["Ga", 0.0676, 0.8603, 0.8864], ["O", 0.8426, 0.1917, 0.9636], ["O", 0.5834, 0.8969, 0.8763], ["N", 0.9025, 0.9555, 0.7956], ["O", 0.4807, 0.0001, 0.7347], ["Ga", 0.5013, 0.3334, 0.6726], ["O", 0.6845, 0.1772, 0.782], ["O", 0.1445, 0.022, 0.9081], ["O", 0.6367, 0.5368, 0.8602], ["Ga", 0.746, 0.7069, 0.8806], ["Ga", 0.4663, 0.365, 0.8732], ["Ga", 0.6701, 0.1776, 0.6693], ["Ga", 0.0449, 0.4203, 0.8173], ["Ga", 0.6677, 0.6692, 0.664], ["O", 0.326, 0.661, 0.6426], ["Ga", 0.3065, 0.4653, 0.6689], ["O", 0.8129, 0.1469, 0.6436], ["O", 0.8286, 0.6729, 0.6409], ["Ga", 0.8863, 0.8188, 0.8248], ["Ga", 0.275, 0.6293, 0.7257], ["Ga", 0.216, 0.8808, 0.8198], ["Ga", 0.7711, 0.7932, 0.7695], ["B", 0.5092, 0.7694, 0.8905], ["O", 0.3719, 0.4565, 0.857], ["O", 0.7665, 0.8596, 0.856], ["N", 0.0354, 0.5142, 0.963], ["O", 0.8313, 0.3286, 0.6913], ["B", 0.1677, 0.5076, 0.9591], ["O", 0.4412, 0.4908, 0.7909], ["O", 0.0419, 0.794, 0.8002], ["N", 0.4934, 0.1561, 0.6909], ["Ga", 0.5363, 0.5739, 0.8289], ["O", 0.2962, 0.5177, 0.7537], ["O", 0.3623, 0.0148, 0.7932], ["Ga", 0.5093, 0.6584, 0.9451]]}, "structure_after_r2scan": {"lattice_angstrom": [[9.228, 5.328, 0.0], [-9.228, 5.328, 0.0], [0.0, 0.0, 45.233]], "sites_fractional": [["Si", 0.9981, 0.4998, 0.6057], ["Si", 0.1633, 0.8315, 0.6046], ["Si", 0.9953, 0.9955, 0.604], ["Si", 0.1639, 0.3293, 0.605], ["Si", 0.3295, 0.6636, 0.6055], ["Si", 0.3296, 0.1614, 0.6053], ["Si", 0.4943, 0.4958, 0.6086], ["Si", 0.66, 0.8294, 0.6073], ["Si", 0.4973, 0.9975, 0.6053], ["Si", 0.6654, 0.3319, 0.6079], ["Si", 0.8299, 0.6641, 0.6042], ["Si", 0.8276, 0.1606, 0.607], ["C", 0.1646, 0.6648, 0.5916], ["C", 0.3314, 0.9976, 0.5914], ["C", 0.1636, 0.1629, 0.5914], ["C", 0.3307, 0.4973, 0.5924], ["C", 0.4964, 0.8306, 0.592], ["C", 0.4972, 0.3312, 0.5935], ["C", 0.6608, 0.6626, 0.5928], ["C", 0.8285, 0.9958, 0.5922], ["C", 0.6644, 0.1654, 0.5925], ["C", 0.8306, 0.4973, 0.592], ["C", 0.9966, 0.8304, 0.5909], ["C", 0.9961, 0.3299, 0.5931], ["Si", 0.1664, 0.6663, 0.5501], ["Si", 0.3333, 0.9997, 0.55], ["Si", 0.1663, 0.1661, 0.5499], ["Si", 0.3335, 0.4996, 0.5505], ["Si", 0.4996, 0.8329, 0.5503], ["Si", 0.4999, 0.3334, 0.551], ["Si", 0.6648, 0.6656, 0.5507], ["Si", 0.8319, 0.999, 0.5504], ["Si", 0.6664, 0.1668, 0.5507], ["Si", 0.8325, 0.499, 0.5503], ["Si", 0.9993, 0.8327, 0.5496], ["Si", 0.9989, 0.3325, 0.5507], ["C", 0.1667, 0.5, 0.5364], ["C", 0.3333, 0.8333, 0.5364], ["C", 0.1667, 1.0, 0.5364], ["C", 0.3333, 0.3333, 0.5364], ["C", 0.5, 0.6667, 0.5364], ["C", 0.5, 0.1667, 0.5364], ["C", 0.6667, 0.5, 0.5364], ["C", 0.8333, 0.8333, 0.5364], ["C", 0.6667, 1.0, 0.5364], ["C", 0.8333, 0.3333, 0.5364], ["C", 0.0, 0.6667, 0.5364], ["C", 0.0, 0.1667, 0.5364], ["Si", 0.1667, 0.5, 0.4945], ["Si", 0.3333, 0.8333, 0.4945], ["Si", 0.1667, 1.0, 0.4945], ["Si", 0.3333, 0.3333, 0.4945], ["Si", 0.5, 0.6667, 0.4945], ["Si", 0.5, 0.1667, 0.4945], ["Si", 0.6667, 0.5, 0.4945], ["Si", 0.8333, 0.8333, 0.4945], ["Si", 0.6667, 1.0, 0.4945], ["Si", 0.8333, 0.3333, 0.4945], ["Si", 0.0, 0.6667, 0.4945], ["Si", 0.0, 0.1667, 0.4945], ["C", 0.1667, 0.6667, 0.4806], ["C", 0.3333, 0.0, 0.4806], ["C", 0.1667, 0.1667, 0.4806], ["C", 0.3333, 0.5, 0.4806], ["C", 0.5, 0.8333, 0.4806], ["C", 0.5, 0.3333, 0.4806], ["C", 0.6667, 0.6667, 0.4806], ["C", 0.8333, 0.0, 0.4806], ["C", 0.6667, 0.1667, 0.4806], ["C", 0.8333, 0.5, 0.4806], ["C", 0.0, 0.8333, 0.4806], ["C", 0.0, 0.3333, 0.4806], ["Si", 0.1667, 0.6667, 0.4388], ["Si", 0.3333, 0.0, 0.4388], ["Si", 0.1667, 0.1667, 0.4388], ["Si", 0.3333, 0.5, 0.4388], ["Si", 0.5, 0.8333, 0.4388], ["Si", 0.5, 0.3333, 0.4388], ["Si", 0.6667, 0.6667, 0.4388], ["Si", 0.8333, 0.0, 0.4388], ["Si", 0.6667, 0.1667, 0.4388], ["Si", 0.8333, 0.5, 0.4388], ["Si", 0.0, 0.8333, 0.4388], ["Si", 0.0, 0.3333, 0.4388], ["C", 1.0, 0.5, 0.4251], ["C", 0.1667, 0.8333, 0.4251], ["C", 0.0, 0.0, 0.4251], ["C", 0.1667, 0.3333, 0.4251], ["C", 0.3333, 0.6667, 0.4251], ["C", 0.3333, 0.1667, 0.4251], ["C", 0.5, 0.5, 0.4251], ["C", 0.6667, 0.8333, 0.4251], ["C", 0.5, 1.0, 0.4251], ["C", 0.6667, 0.3333, 0.4251], ["C", 0.8333, 0.6667, 0.4251], ["C", 0.8333, 0.1667, 0.4251], ["Si", 1.0, 0.5, 0.3832], ["Si", 0.1667, 0.8333, 0.3832], ["Si", 0.0, 0.0, 0.3832], ["Si", 0.1667, 0.3333, 0.3832], ["Si", 0.3333, 0.6667, 0.3832], ["Si", 0.3333, 0.1667, 0.3832], ["Si", 0.5, 0.5, 0.3832], ["Si", 0.6667, 0.8333, 0.3832], ["Si", 0.5, 1.0, 0.3832], ["Si", 0.6667, 0.3333, 0.3832], ["Si", 0.8333, 0.6667, 0.3832], ["Si", 0.8333, 0.1667, 0.3832], ["C", 0.1667, 0.6667, 0.3692], ["C", 0.3333, 0.0, 0.3692], ["C", 0.1667, 0.1667, 0.3692], ["C", 0.3333, 0.5, 0.3692], ["C", 0.5, 0.8333, 0.3692], ["C", 0.5, 0.3333, 0.3692], ["C", 0.6667, 0.6667, 0.3692], ["C", 0.8333, 0.0, 0.3692], ["C", 0.6667, 0.1667, 0.3692], ["C", 0.8333, 0.5, 0.3692], ["C", 0.0, 0.8333, 0.3692], ["C", 0.0, 0.3333, 0.3692], ["H", 0.1667, 0.6667, 0.3456], ["H", 0.3333, 0.0, 0.3456], ["H", 0.1667, 0.1667, 0.3456], ["H", 0.3333, 0.5, 0.3456], ["H", 0.5, 0.8333, 0.3456], ["H", 0.5, 0.3333, 0.3456], ["H", 0.6667, 0.6667, 0.3456], ["H", 0.8333, 0.0, 0.3456], ["H", 0.6667, 0.1667, 0.3456], ["H", 0.8333, 0.5, 0.3456], ["H", 0.0, 0.8333, 0.3456], ["H", 0.0, 0.3333, 0.3456], ["Si", 0.0046, 0.5007, 0.0006], ["Si", 0.1679, 0.8363, 0.0002], ["Si", 0.0017, 0.0009, 0.9996], ["Si", 0.1689, 0.3403, 0.0002], ["Si", 0.3342, 0.6713, 0.9991], ["Si", 0.3361, 0.1679, 0.0008], ["Si", 0.5026, 0.5023, 0.0001], ["Si", 0.6709, 0.8353, 0.9985], ["Si", 0.5046, 0.0038, 0.0001], ["Si", 0.6681, 0.3339, 0.0006], ["Si", 0.8375, 0.6666, 0.001], ["Si", 0.8369, 0.1721, 0.9989], ["C", 0.1694, 0.6708, 0.0139], ["C", 0.3358, 0.0017, 0.0138], ["C", 0.169, 0.1705, 0.0123], ["C", 0.3364, 0.5055, 0.0139], ["C", 0.5024, 0.8352, 0.0125], ["C", 0.5017, 0.3345, 0.0139], ["C", 0.6707, 0.6685, 0.014], ["C", 0.8359, 0.0035, 0.0127], ["C", 0.6691, 0.1689, 0.014], ["C", 0.8362, 0.4996, 0.0136], ["C", 0.0022, 0.8352, 0.0145], ["C", 0.0022, 0.3347, 0.0148], ["Si", 0.1676, 0.6675, 0.0557], ["Si", 0.3337, 0.0001, 0.0556], ["Si", 0.1666, 0.1675, 0.0552], ["Si", 0.3338, 0.5016, 0.0556], ["Si", 0.5, 0.8329, 0.0551], ["Si", 0.5003, 0.3334, 0.0557], ["Si", 0.6675, 0.6672, 0.0555], ["Si", 0.8336, 0.0004, 0.055], ["Si", 0.6672, 0.167, 0.0556], ["Si", 0.8339, 0.4996, 0.0557], ["Si", 0.0001, 0.8335, 0.0558], ["Si", 0.0001, 0.3333, 0.0558], ["C", 0.1667, 0.5, 0.0695], ["C", 0.3333, 0.8333, 0.0695], ["C", 0.1667, 1.0, 0.0695], ["C", 0.3333, 0.3333, 0.0695], ["C", 0.5, 0.6667, 0.0695], ["C", 0.5, 0.1667, 0.0695], ["C", 0.6667, 0.5, 0.0695], ["C", 0.8333, 0.8333, 0.0695], ["C", 0.6667, 1.0, 0.0695], ["C", 0.8333, 0.3333, 0.0695], ["C", 0.0, 0.6667, 0.0695], ["C", 0.0, 0.1667, 0.0695], ["Si", 0.1667, 0.5, 0.1113], ["Si", 0.3333, 0.8333, 0.1113], ["Si", 0.1667, 1.0, 0.1113], ["Si", 0.3333, 0.3333, 0.1113], ["Si", 0.5, 0.6667, 0.1113], ["Si", 0.5, 0.1667, 0.1113], ["Si", 0.6667, 0.5, 0.1113], ["Si", 0.8333, 0.8333, 0.1113], ["Si", 0.6667, 1.0, 0.1113], ["Si", 0.8333, 0.3333, 0.1113], ["Si", 0.0, 0.6667, 0.1113], ["Si", 0.0, 0.1667, 0.1113], ["C", 0.1667, 0.6667, 0.1253], ["C", 0.3333, 0.0, 0.1253], ["C", 0.1667, 0.1667, 0.1253], ["C", 0.3333, 0.5, 0.1253], ["C", 0.5, 0.8333, 0.1253], ["C", 0.5, 0.3333, 0.1253], ["C", 0.6667, 0.6667, 0.1253], ["C", 0.8333, 0.0, 0.1253], ["C", 0.6667, 0.1667, 0.1253], ["C", 0.8333, 0.5, 0.1253], ["C", 0.0, 0.8333, 0.1253], ["C", 0.0, 0.3333, 0.1253], ["Si", 0.1667, 0.6667, 0.167], ["Si", 0.3333, 0.0, 0.167], ["Si", 0.1667, 0.1667, 0.167], ["Si", 0.3333, 0.5, 0.167], ["Si", 0.5, 0.8333, 0.167], ["Si", 0.5, 0.3333, 0.167], ["Si", 0.6667, 0.6667, 0.167], ["Si", 0.8333, 0.0, 0.167], ["Si", 0.6667, 0.1667, 0.167], ["Si", 0.8333, 0.5, 0.167], ["Si", 0.0, 0.8333, 0.167], ["Si", 0.0, 0.3333, 0.167], ["C", 1.0, 0.5, 0.1808], ["C", 0.1667, 0.8333, 0.1808], ["C", 0.0, 0.0, 0.1808], ["C", 0.1667, 0.3333, 0.1808], ["C", 0.3333, 0.6667, 0.1808], ["C", 0.3333, 0.1667, 0.1808], ["C", 0.5, 0.5, 0.1808], ["C", 0.6667, 0.8333, 0.1808], ["C", 0.5, 1.0, 0.1808], ["C", 0.6667, 0.3333, 0.1808], ["C", 0.8333, 0.6667, 0.1808], ["C", 0.8333, 0.1667, 0.1808], ["Si", 1.0, 0.5, 0.2227], ["Si", 0.1667, 0.8333, 0.2227], ["Si", 0.0, 0.0, 0.2227], ["Si", 0.1667, 0.3333, 0.2227], ["Si", 0.3333, 0.6667, 0.2227], ["Si", 0.3333, 0.1667, 0.2227], ["Si", 0.5, 0.5, 0.2227], ["Si", 0.6667, 0.8333, 0.2227], ["Si", 0.5, 1.0, 0.2227], ["Si", 0.6667, 0.3333, 0.2227], ["Si", 0.8333, 0.6667, 0.2227], ["Si", 0.8333, 0.1667, 0.2227], ["C", 0.1667, 0.6667, 0.2366], ["C", 0.3333, 0.0, 0.2366], ["C", 0.1667, 0.1667, 0.2366], ["C", 0.3333, 0.5, 0.2366], ["C", 0.5, 0.8333, 0.2366], ["C", 0.5, 0.3333, 0.2366], ["C", 0.6667, 0.6667, 0.2366], ["C", 0.8333, 0.0, 0.2366], ["C", 0.6667, 0.1667, 0.2366], ["C", 0.8333, 0.5, 0.2366], ["C", 0.0, 0.8333, 0.2366], ["C", 0.0, 0.3333, 0.2366], ["H", 0.1667, 0.6667, 0.2603], ["H", 0.3333, 0.0, 0.2603], ["H", 0.1667, 0.1667, 0.2603], ["H", 0.3333, 0.5, 0.2603], ["H", 0.5, 0.8333, 0.2603], ["H", 0.5, 0.3333, 0.2603], ["H", 0.6667, 0.6667, 0.2603], ["H", 0.8333, 0.0, 0.2603], ["H", 0.6667, 0.1667, 0.2603], ["H", 0.8333, 0.5, 0.2603], ["H", 0.0, 0.8333, 0.2603], ["H", 0.0, 0.3333, 0.2603], ["B", 0.5088, 0.0332, 0.9347], ["B", 0.2731, 0.117, 0.8374], ["N", 0.1829, 0.7257, 0.7454], ["O", 0.442, 0.7947, 0.7856], ["O", 0.9643, 0.2315, 0.7928], ["N", 0.0054, 0.1418, 0.6922], ["O", 0.622, 0.1267, 0.9189], ["O", 0.822, 0.817, 0.6868], ["O", 0.4042, 0.2101, 0.8482], ["O", 0.8548, 0.4871, 0.7454], ["Ga", 0.9621, 0.6132, 0.9398], ["Ga", 0.225, 0.0068, 0.94], ["O", 0.9265, 0.7342, 0.8587], ["Ga", 0.8403, 0.8386, 0.9461], ["Ga", 0.1365, 0.1127, 0.7189], ["O", 0.6218, 0.5672, 0.7529], ["Ga", 0.5015, 0.345, 0.9454], ["N", 0.3128, 0.6466, 0.9567], ["N", 0.6705, 0.335, 0.6463], ["O", 0.5951, 0.3784, 0.788], ["O", 0.1126, 0.1991, 0.7569], ["B", 0.558, 0.4711, 0.7759], ["O", 0.0056, 0.9883, 0.9634], ["O", 0.4727, 0.2977, 0.9084], ["O", 0.473, 0.7285, 0.7087], ["O", 0.713, 0.9157, 0.7566], ["O", 0.2325, 0.4823, 0.8032], ["Ga", 0.5994, 0.9057, 0.7256], ["O", 0.3188, 0.1493, 0.6421], ["O", 0.9669, 0.3027, 0.7436], ["N", 0.1518, 0.976, 0.6901], ["Ga", 0.4871, 0.8272, 0.6661], ["O", 0.3117, 0.2951, 0.6899], ["O", 0.4835, 0.2088, 0.7424], ["Ga", 0.3499, 0.8744, 0.7638], ["O", 0.571, 0.6946, 0.9042], ["O", 0.6625, 0.3336, 0.9636], ["B", 0.0223, 0.2483, 0.7638], ["O", 0.1728, 0.3194, 0.6413], ["N", 0.6501, 0.8249, 0.6458], ["O", 0.8676, 0.7699, 0.9116], ["O", 0.1584, 0.8358, 0.6406], ["Ga", 0.9978, 0.5219, 0.8841], ["O", 0.6982, 0.0076, 0.8305], ["O", 0.3204, 0.823, 0.6832], ["O", 0.6752, 0.5071, 0.6911], ["O", 0.4941, 0.9947, 0.642], ["Ga", 0.8339, 0.3359, 0.767], ["N", 0.6703, 0.8244, 0.9607], ["O", 0.3596, 0.7002, 0.8923], ["Ga", 0.0024, 0.3168, 0.6998], ["O", 0.8568, 0.4369, 0.9138], ["O", 0.1553, 0.9935, 0.7478], ["O", 0.169, 0.3785, 0.9645], ["Ga", 0.9893, 0.8192, 0.6671], ["O", 0.2854, 0.7497, 0.8283], ["Ga", 0.2859, 0.57, 0.8573], ["Ga", 0.1534, 0.152, 0.6635], ["N", 0.1803, 0.5002, 0.692], ["Ga", 0.0967, 0.0432, 0.7824], ["Ga", 0.0062, 0.6408, 0.7703], ["B", 0.4875, 0.1209, 0.7219], ["O", 0.3449, 0.1673, 0.9637], ["O", 0.2184, 0.1426, 0.8126], ["B", 0.4008, 0.7523, 0.8136], ["O", 0.0025, 0.5133, 0.6419], ["O", 0.3713, 0.9542, 0.9218], ["O", 0.4632, 0.6951, 0.8323], ["Ga", 0.7605, 0.5676, 0.727], ["Ga", 0.5204, 0.1844, 0.7814], ["N", 0.4984, 0.4959, 0.9627], ["Ga", 0.8261, 0.9895, 0.6707], ["Ga", 0.274, 0.754, 0.9248], ["O", 0.951, 0.4769, 0.795], ["N", 0.4909, 0.4946, 0.6486], ["O", 0.5111, 0.0057, 0.9644], ["Ga", 0.1525, 0.6477, 0.6698], ["O", 0.7091, 0.6696, 0.8061], ["N", 0.0808, 0.4609, 0.8571], ["Ga", 0.0929, 0.8184, 0.7211], ["Ga", 0.8417, 0.4831, 0.6698], ["O", 0.6688, 0.0022, 0.6901], ["O", 0.1676, 0.8403, 0.9637], ["Ga", 0.3234, 0.993, 0.6702], ["B", 0.6862, 0.919, 0.8528], ["Ga", 0.7718, 0.2731, 0.9383], ["O", 0.1954, 0.9705, 0.8495], ["N", 0.9945, 0.6639, 0.689], ["Ga", 0.7826, 0.0353, 0.7943], ["O", 0.9962, 0.993, 0.6408], ["N", 0.0925, 0.6986, 0.9065], ["B", 0.3203, 0.4903, 0.7807], ["O", 0.9003, 0.7426, 0.745], ["O", 0.8526, 0.6681, 0.9641], ["Ga", 0.0666, 0.8521, 0.8863], ["O", 0.8405, 0.1888, 0.9634], ["O", 0.5863, 0.893, 0.8753], ["N", 0.9035, 0.9415, 0.7951], ["O", 0.4823, 0.9904, 0.7342], ["Ga", 0.5055, 0.3286, 0.6723], ["O", 0.6881, 0.165, 0.7805], ["O", 0.1406, 0.0157, 0.9075], ["O", 0.6318, 0.5278, 0.8604], ["Ga", 0.7441, 0.6987, 0.8805], ["Ga", 0.458, 0.3593, 0.8733], ["Ga", 0.6725, 0.1724, 0.6688], ["Ga", 0.0491, 0.4113, 0.8172], ["Ga", 0.6706, 0.6656, 0.6638], ["O", 0.3266, 0.6597, 0.6422], ["Ga", 0.3107, 0.4585, 0.6691], ["O", 0.8127, 0.1421, 0.6432], ["O", 0.83, 0.6698, 0.6408], ["Ga", 0.8861, 0.8046, 0.8243], ["Ga", 0.2785, 0.6191, 0.7254], ["Ga", 0.218, 0.8705, 0.8195], ["Ga", 0.7723, 0.7802, 0.7691], ["B", 0.5112, 0.7677, 0.8902], ["O", 0.3668, 0.4523, 0.8566], ["O", 0.7654, 0.8488, 0.8551], ["N", 0.0339, 0.5103, 0.9626], ["O", 0.8357, 0.3225, 0.6907], ["B", 0.1666, 0.5042, 0.9588], ["O", 0.4418, 0.4769, 0.791], ["O", 0.043, 0.7806, 0.8001], ["N", 0.4958, 0.1496, 0.6905], ["Ga", 0.5348, 0.5652, 0.8286], ["O", 0.3059, 0.5068, 0.7522], ["O", 0.3637, 0.0043, 0.7928], ["Ga", 0.5078, 0.6566, 0.9451]]}, "definitions": "The barrier for holes is the channel's valence edge less the insulator's, and that for electrons is the insulator's conduction edge less the channel's. By our own rule, the glass's valence edge passes over one filled level for every 20 anions, which in oxides usually puts it 0.2 to 0.7 eV under the highest, and with nitrogen can put it further. Its conduction edge passes over up to as many empty levels that are spread over fewer than ten atoms.", "run_times": ["r²SCAN and HSE06 on the channel's crystal (8 atoms): 8 s on 16 vCPUs (Intel Xeon).", "melt, quench and vibrations of the glass with PET-MAD, 6 runs (130 atoms): 2,756 to 4,116 s each on 4 vCPUs (AMD EPYC).", "r²SCAN relaxation of the glass in the DFT code, 6 runs (130 atoms): 317 to 562 s each on 16 vCPUs (Intel Xeon).", "levels of the glass in the DFT code, once with HSE06 and twice with dielectric-dependent PBE0, 6 runs (130 atoms): 560 to 943 s each on 16 vCPUs (Intel Xeon).", "melt and quench of the insulator on the channel with PET-MAD, 10 runs (297 atoms): 691 to 2,737 s each on 16 vCPUs (AMD EPYC, Intel Xeon).", "r²SCAN relaxation of the stack in the DFT code, 10 runs (393 atoms): 170 to 499 s each on 16 vCPUs (Intel Xeon)."]}